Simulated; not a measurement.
{"formula": "Ba2SiO4", "space_group": "Pnma", "property": "relaxed structure and ground state", "method": {"name": "r²SCANh", "program": "dft", "in_general": "The crystal is relaxed with density functional theory in a plane-wave PAW code, using r²SCANh, a hybrid of r²SCAN with a tenth of exact exchange, with spin. DFT starts from a learned potential's guess (PET-MAD or PET-OMat) where that lies near the starting structure, and from the starting structure too where the guess goes far. A few collinear magnetic orders are tried wherever a moment survives, and the relaxation keeps the starting symmetry unless such an order lowers it. All this is at 0 K, for perfectly ordered crystals, without zero-point energy, spin–orbit coupling, a Hubbard U or long-range dispersion forces. Here r²SCAN relaxes each crystal first and searches its magnetic orders. r²SCANh then relaxes it again on a coarser k-mesh, and its energy is corrected to the usual mesh by the change that r²SCAN shows between the two. That leaves an error of about 2 meV per atom in an insulator, and up to 20 in a metal. Where both functionals give a crystal no moments and a gap of over 0.15 eV, and r²SCAN shows that the coarser mesh displaces its structure, that is corrected in the same way."}, "values": {"volume_Å3_per_atom": 15.9, "density_g_per_cm3": 5.47, "formation_energy_eV_per_atom": -3.283, "band_gap_eV": 6.25, "least_direct_gap_eV": 6.25, "magnetic_order": "none"}, "structure": {"cell": {"a": 7.507, "b": 5.792, "c": 10.24}, "sites": [["Ba", "4c", 0.0087, 0.25, 0.1943], ["Ba", "4c", 0.339, 0.25, 0.9155], ["Si", "4c", 0.2719, 0.25, 0.5794], ["O", "4c", 0.1942, 0.25, 0.4293], ["O", "4c", 0.4883, 0.25, 0.5839], ["O", "8d", 0.1929, 0.0192, 0.6498]], "relaxed_in": "r²SCANh", "starting_structure": "a calculated one from the Materials Project", "before_relaxation": {"space_group": "Pnma", "cell": {"a": 7.559, "b": 5.828, "c": 10.284}, "sites": [["Ba", "4c", 0.0081, 0.25, 0.1937], ["Ba", "4c", 0.3398, 0.25, 0.9149], ["Si", "4c", 0.2717, 0.25, 0.5801], ["O", "4c", 0.1927, 0.25, 0.4303], ["O", "4c", 0.4873, 0.25, 0.5839], ["O", "8d", 0.1935, 0.0198, 0.6509]]}}, "notes_on_the_results": {"notes": ["Relaxed Ba₂SiO₄: space group Pnma, 28 atoms in the primitive cell, 15.90 Å³ per atom, 5.47 g/cm³", "Neighbours: Ba1 has 9 O at 2.68 to 3.11 Å. Ba2 has 10 O at 2.63 to 3.22 Å [1 more O at 3.58 Å]. Si has 4 O (1 at 1.62, 2 at 1.63 and 1 at 1.64 Å) [SiO₄ tetrahedron]. O1 has 1 Si at 1.64 Å and 5 Ba at 2.68 to 3.10 Å. O2 has 1 Si at 1.62 Å and 4 Ba (1 at 2.63, 1 at 2.85 and 2 at 3.11 Å). O3 has 1 Si at 1.63 Å and 5 Ba at 2.70 to 3.22 Å. The shortest Ba–Si distance is 3.25 Å and Ba–Ba 3.78 Å.", "Formation energy: −3.283 eV per atom, from bcc Ba (space group Im-3m), Si (space group Fd-3m) and O₂ molecules.", "Magnetism: no moments.", "r²SCAN had relaxed the crystal to 15.99 Å³ per atom.", "Band gap (r²SCANh): 6.25 eV, direct, at Γ. On this structure r²SCAN's gap is 5.41 eV, and direct."]}, "run_times": {"this_calculation": ["r²SCAN single point, 2 runs (28 atoms): 22 s (8 k-points) and 72 s (24 k-points, spin-polarised) on 4 vCPUs (Intel Xeon).", "r²SCAN single point, 2 runs (28 atoms, 90 k-points): 6 to 16 s each on 16 vCPUs (AMD EPYC).", "r²SCAN relaxation (28 atoms, 24 k-points, 6 steps): 45 s on 16 vCPUs (AMD EPYC).", "r²SCANh relaxation (28 atoms, 8 k-points, 6 steps): 2.7 min on 16 vCPUs (AMD EPYC).", "r²SCAN single point with band energies (28 atoms, 24 k-points, bands at 57 k-points): 21 s on 16 vCPUs (Intel Xeon).", "r²SCAN single point with band energies (28 atoms, 24 k-points, bands at 4 k-points): 27 s on 4 vCPUs (Intel Xeon).", "r²SCANh single point (28 atoms, 18 k-points): 47 s on 16 vCPUs (AMD EPYC).", "Together these used 88 vCPU-minutes."]}}